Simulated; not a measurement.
{"formula": "C2H10AlN", "space_group": "P2_1/c", "property": "orbital make-up of the electronic states", "method": {"name": "r²SCAN+rVV10, with Löwdin's projections of the states", "program": "our DFT code", "known_error": "In our tests on 61 crystals, our DFT code and VASP agreed within 0.05 eV on a centre and 1 point on a share nine times in ten, but another choice of orbitals often changes a share by 10 to 60% of itself, and typically moves a centre by 0.1 eV, or by 0.3 for an early metal's d and 0.7 for a metal's p."}, "notes": ["Our DFT code projects the states on free atoms' orbitals, made orthogonal by Löwdin's method, and our own script averages over energy, so counts and shares are approximate.", "A shell's centre is the mean energy of the middle 80% of its filled states, over all its element's atoms, and its marks are the means around their 10% and 90% points. Its count includes its share of the bonds, so a formally empty shell has one too.", "What a shell has below the lowest energy that is counted, as in the 2s bands of N, O and F, is left out, so its count can be short.", "Energies are from the valence-band top, and states are counted down to −12 eV. A shell may have gaps between its marks, so its centre is a mean and needn't be a level. Weight in a distant band can pull a mark far out, and the centre too.", "The shares of the highest filled and the lowest empty state are means over any states that are degenerate with them. Those within 0.3 eV can differ, since a flatter band nearby can outweigh that state.", "The rest of the states lies in shells that aren't named, such as most elements' outer s, or in no orbital, as between the atoms.", "The remaining notes are on the crystal's structure and ground state.", "In a crystal of molecules, the gap in r²SCAN+rVV10 was typically 35 to 45% narrower than by G₀W₀ in our tests."], "structure": {"cell": {"a": 8.412, "b": 5.659, "c": 10.906, "beta": 104.49}, "sites": [["N", "4e", 0.2287, 0.1789, 0.3276], ["H", "4e", -0.0004, 0.187, 0.4571], ["H", "4e", 0.0608, 0.7276, 0.8362], ["H", "4e", 0.1281, 0.2545, 0.2667], ["H", "4e", 0.2674, 0.0376, 0.9566], ["H", "4e", 0.2342, 0.5882, 0.694], ["H", "4e", 0.2907, 0.5656, 0.0534], ["H", "4e", 0.3671, 0.0063, 0.8319], ["H", "4e", 0.3622, 0.1599, 0.1867], ["H", "4e", 0.4443, 0.2112, 0.9566], ["H", "4e", 0.4208, 0.5467, 0.8125], ["Al", "4e", 0.1273, 0.5274, 0.9412], ["C", "4e", 0.3332, 0.3683, 0.3974], ["C", "4e", 0.3165, 0.0426, 0.2499]], "relaxed_in": "r²SCAN+rVV10", "starting_structure": "a measured one from the Crystallography Open Database"}, "values": {"filled_shells": {"N 2p": {"electrons_per_atom": 3.7, "centre_eV": -5.02, "lower_mark_eV": -8.5, "upper_mark_eV": -1.1}, "H 1s": {"electrons_per_atom": 0.8, "centre_eV": -3.46, "lower_mark_eV": -8.6, "upper_mark_eV": -0.6}, "Al 3p": {"electrons_per_atom": 1.6, "centre_eV": -1.65, "lower_mark_eV": -4.9, "upper_mark_eV": -0.7}, "C 2p": {"electrons_per_atom": 3.2, "centre_eV": -4.88, "lower_mark_eV": -7.3, "upper_mark_eV": -3.1}}, "shares_within_0.3_eV_of_the_valence_band_top_percent": {"H 1s": 59, "N 2p": 24, "Al 3p": 5, "C 2p": 3, "the rest": 9}, "shares_within_0.3_eV_of_the_conduction_band_bottom_percent": {"Al 3p": 33, "H 1s": 28, "C 2p": 6, "N 2p": 2, "the rest": 32}, "shares_of_the_highest_filled_state_percent": {"H 1s": 57, "N 2p": 27, "C 2p": 4, "Al 3p": 1, "the rest": 10}, "shares_of_the_lowest_empty_state_percent": {"H 1s": 33, "Al 3p": 25, "N 2p": 3, "C 2p": 2, "the rest": 37}}, "ground_state": {"method": "r²SCAN+rVV10", "program": "our DFT code", "energy_above_hull_meV_per_atom": 267, "magnetic_order": "none"}, "notes_on_the_results": {"notes": ["The remaining notes are on the crystal's structure and ground state.", "Its volume ends 8% smaller and its cell's b ends 6% shorter than in the measured structure from which it began. The calculation leaves out thermal and zero-point expansion."]}, "run_times": {"this_property": ["Our DFT code, r²SCAN+rVV10 single point with density of states (56 atoms, 45 k-points, 420-point k-mesh for the density of states): 51 s on 16 vCPUs (AMD EPYC)."]}}